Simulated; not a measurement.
{"formula": "SrBiCuS3", "space_group": "Cmcm", "property": "refractive index and optical absorption", "method": {"name": "r²SCAN by independent particles, moved to HSE06's gap, without excitons, local fields, phonons or spin–orbit coupling", "program": "dft", "known_error": "In our tests on 54 crystals with direct gaps over 1.2 eV, it missed the refractive index measured below the gap by 3% on average, while Abbe numbers were about a quarter too high, and absorption near the edge was often only half the measured."}, "notes": ["If p, d or f levels of Bi form a band edge, spin–orbit coupling mixes them, which can brighten a weak or forbidden transition, though not one that parity forbids, and can shrink the spread between polarisations.", "The onsets share the error of HSE06's gap. In our tests on 56 compounds of Tl, Pb or Bi, HSE06 without spin–orbit coupling missed the measured gap by 0.5 eV on average, and was usually too wide.", "Coordinates of k are in the reciprocal axes of the conventional cell.", "The remaining notes are on the crystal's structure and ground state.", "r²SCAN puts Cu's and Ag's filled d levels too high, so such a compound's gap is typically 0.6 to 1.1 eV too narrow, and can close.", "With spin–orbit coupling a gap in r²SCAN is usually too narrow, so it needn't be nearer the real one than the gap without."], "caution": "Some of these results are doubtful; see the notes after them.", "structure": {"cell": {"a": 3.994, "b": 13.014, "c": 10.488}, "sites": [["Sr", "4c", 0, 0.2515, 0.25], ["Bi", "4a", 0, 0, 0], ["Cu", "4c", 0, 0.531, 0.25], ["S", "4c", 0, 0.9242, 0.25], ["S", "8f", 0, 0.3587, 0.5719]], "relaxed_in": "r²SCAN", "starting_structure": "a calculated one, made by putting other elements into a structure from the Materials Project or the Crystallography Open Database and relaxing it with the learned potential PET-OMat"}, "values": {"refractive_index_at_long_wavelengths": 2.8, "electronic_permittivity": 7.87, "refractive_index_at_589_nm": 3.1, "refractive_index_at_589_nm_by_polarisation": {"along a": 3.1, "along b": 2.94, "along c": 3.26}, "birefringence_at_long_wavelengths": 0.171, "birefringence_at_589_nm": 0.317, "abbe_number": null, "onset_of_direct_absorption_at_1_per_μm_eV": 2.51, "onset_above_band_gap_eV": 0.24, "onset_of_direct_absorption_at_10_per_μm_eV": 2.75, "direct_absorption_at_589_nm_per_μm": 0, "efficiency_of_an_ideal_solar_cell_0.5_μm_thick_by_direct_absorption_percent": 11.5}, "ground_state": {"method": "r²SCAN", "program": "dft", "energy_above_hull_meV_per_atom": 17, "magnetic_order": "none"}, "notes_on_the_results": {"notes": ["Every transition is moved up by 0.58 eV, which makes the least direct gap 2.41 eV, as in HSE06. The band gap in HSE06 is 2.27 eV, and without phonons nothing is absorbed between the two.", "The transition across r²SCAN's least direct gap, at a point near k = (0, 0.5, 0), is weak: its Kane energy 2|p|²/m is 0.33 eV, as a mean over polarisations (0.48 along a, 0.00 along b and 0.52 along c). That is summed over the 2 transitions within about 0.03 eV of the lowest. The first transition at that point whose mean Kane energy is 1 eV or more lies 0.84 eV higher.", "Some polarisation reaches 1 per μm at 2.46 eV, and at 2.59 eV all of them do, a spread of 0.13 eV. By axis, it is first reached at 2.56 eV along a, 2.59 eV along b and 2.46 eV along c.", "Up to 9 eV, the mean ε₂, smoothed by 0.1 eV, has peaks of 15 at 4.4 eV and 14 at 5.7 eV.", "The mean index rises by 0.4020 from 656 to 486 nm, for an Abbe number of 5.2, which doesn't count, since the crystal absorbs at or near those wavelengths.", "The mean indices, the absorption, its onsets and the efficiency are from n and k averaged over the three principal polarisations, whose permittivities are the eigenvalues of the complex tensor. The electronic permittivity is the mean of those eigenvalues in the static limit, and so needn't be the mean index squared.", "Sunlight (AM1.5G) offers 9.4 mA/cm² above the band gap of 2.27 eV, of which a film 500 nm thick on a mirror, with no reflection at its front, absorbs 6.4 by direct transitions. With only the radiative loss of a perfect absorber with that gap, a film's efficiency would be 11.5%.", "Spin–orbit coupling, which is left out, narrows the least direct gap by 0.63 eV, and may move the onsets by as much. The absorption at 589 nm could then be much stronger. A solar cell's efficiency could be far from this one.", "The remaining notes are on the crystal's structure and ground state.", "The crystal lies 17 meV per atom above another structure of this formula, one built by analogy with a form of SrLaCuS₃, in space group Pnma."]}, "run_times": {"this_property": ["HSE06 single point with band energies, 2 runs (12 atoms): 32 s (20 k-points, bands at 3 k-points) and 36 s (48 k-points, bands at 2 k-points) on 16 vCPUs (Intel Xeon).", "HSE06 single point with band energies (12 atoms, 48 k-points, bands at 2 k-points): 26 s on 16 vCPUs (Intel Xeon).", "r²SCAN single point with independent-particle optics (12 atoms, 80 k-points, 40-point k-mesh for the optics, 124 bands, k·p interpolation between the k-points): 1.9 min on 4 vCPUs (Intel Xeon).", "r²SCAN single point with independent-particle optics (12 atoms, 80 k-points, 1 k-point for the optics, 31 empty bands): 44 s on 4 vCPUs (Intel Xeon).", "Together these used 36 vCPU-minutes.", "Of these, the runs added for an absorption spectrum (methods run: r²SCAN) used 11 vCPU-minutes.", "A calculation may also rest on runs that weren't added for it."]}}